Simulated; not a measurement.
{"formula": "MgTiPt2Bi2", "space_group": "I-42d", "property": "relaxed structure and formation energy", "method": {"name": "r²SCAN", "program": "dft", "known_error": "On compounds other than oxides and halides in our tests, it missed measured formation enthalpies by 0.06 eV per atom and volumes by 1.6% on average. Its competing phases and elements may have used any of our builds. Put on one zero, their energies agreed within 0.13 meV per atom in nine of ten, but about one magnetic run in fifty ended in another state."}, "notes": ["A learned potential took the relaxation's first steps, and DFT finished it. No distortion of lower symmetry was looked for, except any that an order of spins or orbitals brings, so the crystal may be unstable against one.", "The values with spin–orbit coupling rest on a further run, with no atom moved. All the others leave it out. In our tests on four compounds of Pb, formation energies lay 0.12 eV per atom below measured enthalpies on average without the coupling, and 0.03 below with it.", "The hull is built from a list of measured and predicted phases of these elements, in the same method. Most of those were relaxed by a learned potential and then loosely by DFT, which in a few left the potential's cell as it was.", "In our tests the cohesive energies of 22 transition metals missed by 0.4 eV per atom on average, and a compound carries its elements' errors in proportion.", "Without spin–orbit coupling, which lowers free atoms of Tl, Pb, Bi and Po, the cohesive energy is too high.", "The formation energy is relative to hcp Mg, ω-Ti (lower in r²SCAN than its usual form), fcc Pt and rhombohedral Bi.", "Our list of phases has no other structure of this formula, so none was compared."], "caution": "Some of these results are doubtful; see the notes after them.", "values": {"formation_energy_eV_per_atom": -0.643, "energy_above_hull_meV_per_atom": 4, "cohesive_energy_eV_per_atom": 4.36, "band_gap_eV": 0.0, "states_at_fermi_level_per_eV_per_atom": 0.03, "unenhanced_sommerfeld_coefficient_mJ_per_K2_per_mol_of_atoms": 0.08, "density_g_per_cm3": 11.18, "volume_Å3_per_atom": 21.79, "magnetic_order": "none", "formation_energy_with_spin_orbit_eV_per_atom": -0.576, "band_gap_with_spin_orbit_eV": 0.0, "states_at_fermi_level_with_spin_orbit_per_eV_per_atom": 0.04, "dimensions_of_bonding": 3, "is_polar": false, "nearest_neighbours_Å": {"Ti–Pt": 2.68, "Pt–Bi": 2.74, "Mg–Pt": 2.86}, "neighbours": {"Mg": "4 Pt at 2.86 Å and 6 Bi (2 at 3.11 and 4 at 3.19 Å)", "Ti": "4 Pt at 2.68 Å and 6 Bi (4 at 3.19 and 2 at 3.31 Å)", "Pt": "2 Ti at 2.68 Å, 4 Bi (2 at 2.74 and 2 at 2.81 Å) and 2 Mg at 2.86 Å", "Bi": "4 Pt (2 at 2.74 and 2 at 2.81 Å), 3 Mg (1 at 3.11 and 2 at 3.19 Å) and 3 Ti (2 at 3.19 and 1 at 3.31 Å)"}, "lowest_mixture_of_other_formulas": [{"formula": "MgTiPt2", "space_group": "P4/mmm", "share_of_atoms": 0.667, "formation_energy_eV_per_atom": -0.97, "structure_is_from": "Alexandria"}, {"formula": "Bi", "share_of_atoms": 0.333}], "energy_above_that_mixture_meV_per_atom": 4}, "structure": {"cell": {"a": 6.382, "c": 12.836}, "sites": [["Mg", "4a", 0, 0, 0], ["Ti", "4b", 0, 0, 0.5], ["Pt", "8d", 0.2745, 0.25, 0.125], ["Bi", "8c", 0, 0, 0.2423]], "relaxed_in": "r²SCAN", "before_relaxation": {"source": "a calculated one from the Open Quantum Materials Database", "space_group": "I-42d", "cell": {"a": 6.404, "c": 12.878}, "sites": [["Mg", "4a", 0, 0, 0], ["Ti", "4b", 0, 0, 0.5], ["Pt", "8d", 0.2726, 0.25, 0.125], ["Bi", "8c", 0, 0, 0.2429]]}}, "notes_on_the_results": {"notes": ["The states at the Fermi level are averaged over about 0.1 eV. Its bands overlap so little that this average may be what gives it most of them, so they and the Sommerfeld coefficient are only rough.", "No moments survive from a start with parallel spins.", "Any gap is under 0.05 eV, as the valence and conduction bands touch or nearly do. They are at most 0.01 eV apart.", "With spin–orbit coupling any gap is at most 0.03 eV.", "Its bands, in r²SCAN, touch or overlap only slightly, and that functional can close a real gap."]}, "run_times": {"relaxation_and_ground_state": ["The learned potential PET-MAD, first guess at the structure, which DFT may not use (12 atoms): 10 s on 4 vCPUs (AMD EPYC).", "r²SCAN single point, 5 runs (12 atoms): from 9 s (75 k-points, light settings) to 17 s (147 k-points) on 4 vCPUs, summing to 69 s.", "r²SCAN relaxation (12 atoms, 75 k-points, 4 steps): 18 s on 4 vCPUs (Intel Xeon).", "r²SCAN relaxation (12 atoms, 147 k-points, 2 steps): 7 s on 16 vCPUs (AMD EPYC).", "r²SCAN single point with band energies, 2 runs (12 atoms, 5×5×5 k-mesh): 14 s (bands at 62 k-points) and 26 s (bands at 281 k-points) on 16 vCPUs (AMD EPYC).", "r²SCAN single point with band energies, 2 runs (12 atoms, 5×5×5 k-mesh): 16 s (bands at 11 k-points) and 17 s (bands at 10 k-points) on 4 vCPUs (Intel Xeon).", "r²SCAN single point with density of states (12 atoms, 75 k-points, 600-point k-mesh for the density of states): 36 s on 4 vCPUs (Intel Xeon).", "r²SCAN+SOC single point with density of states (12 atoms, 75 k-points, 600-point k-mesh for the density of states): 79 s on 16 vCPUs (AMD EPYC).", "r²SCAN+SOC single point with band energies, 2 runs (12 atoms, 75 k-points): 21 s (bands at 11 k-points) and 32 s (with a search for the band edges over many further k-points) on 16 vCPUs (AMD EPYC).", "Together these used 59 vCPU-minutes."]}}